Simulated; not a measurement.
{"formula": "KAg3Mg4F12", "space_group": "Im-3", "property": "band gap under pressure", "method": {"name": "r²SCAN, from cells of slightly less and more volume with the shape and atoms relaxed, at 0 K", "program": "dft", "known_error": "In our tests of r²SCAN on nine mostly stiff crystals without moments, the gap's dE/d ln V was on average 1.0 eV from the measured one and its dE/dP 7 meV per GPa, though a soft crystal's error per GPa can be many times that."}, "notes": ["The remaining notes are on the crystal's structure and ground state.", "r²SCAN puts Cu's and Ag's filled d levels too high, so such a compound's gap is typically 1 to 2 eV too narrow, and can close."], "caution": "Some of these results are doubtful; see the notes after them.", "values": {"gap_slope_with_pressure_meV_per_GPa": 10.8, "gap_slope_with_log_volume_eV": -0.98, "least_direct_gap_slope_with_log_volume_eV": -0.98, "hydrostatic_bulk_modulus_GPa": 90.7}, "structure": {"cell": {"a": 7.848}, "sites": [["K", "2a", 0, 0, 0], ["Ag", "6b", 0, 0.5, 0.5], ["Mg", "8c", 0.25, 0.25, 0.25], ["F", "24g", 0, 0.2214, 0.2755]], "relaxed_in": "r²SCAN", "starting_structure": "a calculated one from the Alexandria database"}, "ground_state": {"method": "r²SCAN", "program": "dft", "energy_above_hull_meV_per_atom": 2, "band_gap_eV": 3.06, "magnetic_order": "none"}, "notes_on_the_results": {"notes": ["With 2% less and more volume (steps of 0.02 in ln V), and the shape and atoms relaxed, the pressure changes by +1.90 and −1.73 GPa, which is a bulk modulus of 90.7 GPa.", "The r²SCAN gap changes by +22 meV when squeezed and by −17 meV when stretched, so dE/d ln V is −0.98 eV and dE/dP is 10.8 meV per GPa.", "The gap stays direct, so the least direct gap has nearly the same slope.", "A slope of under 1 eV in the volume is within the method's error, so even its sign is unsure."]}, "run_times": {"this_property": ["r²SCAN relaxation in a fixed cell, 3 runs (20 atoms, 6×6×6 k-mesh): from 7 s to 8 s (both of those: 1 step) on 16 vCPUs (Intel Xeon), summing to 22 s.", "r²SCAN single point with band energies, 3 runs (20 atoms, 32 k-points, bands at 25 k-points): 16 to 21 s each on 4 vCPUs (Intel Xeon), summing to 53 s.", "Together these used 9.4 vCPU-minutes."]}}